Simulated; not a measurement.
{"title": "First ligand exchange, on hydroxylated bixbyite In₂O₃(111), with 3.4 bridging OH per nm²: ZnEt₂ binds at O–H and loses Et as C₂H₆", "sort": "first ligand exchange", "process": "Steps of this sort occur in a precursor's half-cycle of atomic layer deposition. These molecules and this surface are one of many combinations that were calculated for comparison, and need not be a working process.", "equation": "O–H* + ZnEt₂ → O–ZnEt* + C₂H₆", "notation": "A star marks what is bound to the surface. Et is ethyl.", "surface": "hydroxylated bixbyite In₂O₃(111), with 3.4 bridging OH per nm²", "molecules": ["ZnEt₂, diethylzinc (DEZ)", "C₂H₆, ethane"], "series": [{"series": "on several surfaces: ZnEt₂ binds at X–H and loses Et as C₂H₆", "what_changes": "the surface", "here": "hydroxylated bixbyite In₂O₃(111), with 3.4 bridging OH per nm²"}], "method": {"slab": "The slab was cut from the bulk crystal, with 3 trilayers, of which the lowest is held. Water was split on it, at places that were sought with the learned potential PET-MAD and ranked in r²SCAN+rVV10. Its back has the same ending, which is held too. The cell has r²SCAN+rVV10's own lattice constants. For this record DFT relaxed all but the 49 held atoms of the slab's 138 (In₄₈H₁₂O₇₈), in a periodic cell of 14.32 by 14.32 Å at 120° (1.78 nm²) that is 27.5 Å high. Any DFT that went into making the slab beforehand, as for its lattice constants, was done in our DFT code, another plane-wave PAW code.", "dft": "Plane-wave PAW DFT in VASP 6.6.1, with a cutoff of 500 eV, the Γ point alone, Gaussian smearing of 0.01 eV and a dipole correction. Each gas is one molecule in a box, at the same cutoff. The PAW datasets are VASP's C_GW_new, H_GW, In_d, O_GW_new and Zn_GW, whose projectors are applied in real space on slabs. Structures were converged on r²SCAN+rVV10's own forces, to 0.03 eV/Å unless a doubt says otherwise, by our optimiser, in which a learned potential only chooses the next point. Each energy is then a single point from a fresh start, with its total moment held at a whole number. Where a closed shell on a slab had orbitals that polarise easily, or a narrow gap, a start with opposed moments was tried too, and a triplet if that won, if the gap was narrow or, in r²SCAN+rVV10, if one atom had filled and empty levels close together. A molecule with a small gap was tried at other total moments. Other methods began from r²SCAN+rVV10's moments, and on a slab kept an open shell's total. The lowest state is given, and that search can miss a lower one. The values in HSE06-D3(BJ), rev-vdW-DF2 and RPBE are such single points on r²SCAN+rVV10's structures, and not those methods' own minima or saddles. RPBE has no dispersion term, so can put a state that dispersion binds, as it does a large adsorbed molecule, far too high. Short launches in RPBE start each run, seed its spins, and print the charges of r²SCAN+rVV10's orbitals, which they then hold still. Their energies and forces, of which VASP can warn, aren't used.", "search": "Paths were searched with the potential PET-MAD (PET-MAD-S 1.6, learned from r²SCAN without spin), with D3(BJ) added. From 28 choices of reacting atoms it relaxed 214 poses with the bonds half made, tried to climb from 32 of them to saddles, and drove the bonds from 20 other starts, and found 40 paths, repeats included. The choices were of these sorts: at an OH bonded to two In, with that group's own hydrogen; at an OH bonded to three In, with that group's own hydrogen; at an OH bonded to three In, with the proton of a neighbour, an OH bonded to three In; at an OH bonded to three In, with the proton of a neighbour, an OH bonded to two In; at an OH bonded to two In, with the proton of a neighbour, an OH bonded to three In; at an O atom bonded to three In, with the proton of a neighbour, an OH bonded to two In; at an OH bonded to two In, with that group's own hydrogen, from a start that also touches an O atom bonded to four In; at an OH bonded to three In, with that group's own hydrogen, from a start that also touches an OH bonded to three In; and 2 more. A second learned potential made 192 further searches for saddles and relaxed 200 poses of the adsorbed gas. 10 of the lowest paths were then tried in DFT. The record gives one that runs downhill from the gas if there is one, and otherwise the lowest, preferring those without side reactions. Each saddle has a negative curvature in DFT, and was followed down on both sides. A lower path, or another reaction altogether, may exist. Any barrier between the gas and the path's start wasn't searched for in DFT.", "zero_point_terms": "They are harmonic, from the vibrations of 18 atoms at and around the reacting bonds, with all the others held. Each is for r²SCAN+rVV10's own states, and needn't suit a method whose value is between others. None is given for a value whose free molecule isn't wholly among those atoms. DFT's are from central differences of 0.03 Å, which soften the turning of an X–H, so that a free H₂'s or HF's reads up to about 200i cm⁻¹. "}, "known_errors": ["This sort of step missed our check against measurements. Against 4 measured apparent activation energies, of silanes with silica's OH and of water with Al–CH₃, with zero-point terms added, r²SCAN+rVV10 was off by 0.27 eV on average (31% of their mean size), and too low in 2. On the same structures the error was 0.26 eV (30%) in HSE06-D3(BJ), 0.28 eV (33%) in rev-vdW-DF2, 0.48 eV (56%) in RPBE. Of 5 differences over 0.3 eV between those cases, r²SCAN+rVV10 had the right sign in 3, and was off by 0.45 eV (55%) on average. One reference was measured in supercritical CO₂, and one is our slope through two measured rates. No barrier of a metal precursor, or on a nitride, was checked. As a rough test of energies, one molecule's ligand exchanges in r²SCAN+rVV10 released this share of a whole cycle's measured heat, which includes the film's condensation: 72% for Al₂O₃. These checks, and any counts of repeated searches, are from calculations in our DFT code, another code. On our DFT code's structures for 81 cases, VASP's barriers and energies differed from that code's by a mean 0.016 eV in r²SCAN+rVV10 (1.4% of their mean size), by 0.009 eV or less in HSE06-D3(BJ) and RPBE (under 1%), and by 0.031 eV in rev-vdW-DF2 (3%). In the 38 quickest of 64 cases that were repeated whole, r²SCAN+rVV10's values differed by a median 0.013 eV (1%). But three of those searches ended with another path or site, and had values up to fourfold, or 1.5 eV, apart.", "In 97 random steps of this kind, searched with one potential, a second search with twice the tries found a path more than 0.1 eV lower, or one with no barrier, in 16, where barriers averaged 0.9 eV. Three slower ones hadn't ended, and neither search can find a mechanism that wasn't among its routes.", "In our DFT code, a finer k-mesh moved barriers and reaction energies by under 0.01 eV on average (under 1%), and by 0.17 eV at most.", "Energies are electronic ones, extrapolated to no smearing, with no zero-point, thermal or entropy terms and no spin–orbit coupling. They hold for this slab and coverage, and the slab's size wasn't varied for this case."], "doubts": ["Some of these results are doubtful; see the notes after them."], "reacting_bonds": {"site_and_mechanism": "at an OH bonded to two In, with that group's own hydrogen, from a start that also touches an O atom bonded to three In", "bonds_to_form": ["H137–C148", "Zn139–O132"], "bonds_to_break": ["O132–H137", "Zn139–C148"], "pairs_that_the_search_drew_together": ["Zn139–O126"]}, "outcome": "Two saddles were found on the path.", "values": [{"quantity": "barrier", "definition": "The energy of saddle 2 less that of intermediate 2. It's the path's largest rise from a minimum to a later saddle.", "eV": {"r²SCAN+rVV10": 0.78, "HSE06-D3(BJ)": 0.89, "rev-vdW-DF2": 0.72, "RPBE": 0.68}, "agreement": "The slab's 3 methods with dispersion span 0.17 eV, or 22% of r²SCAN+rVV10's value.", "zero_point_term_to_add_eV": {"r²SCAN+rVV10": -0.11}}, {"quantity": "saddle's energy from the gas", "definition": "The energy of saddle 2 less that of the reactants apart. It's negative where the saddle lies below the gas's level. In rev-vdW-DF2 and RPBE, another of the path's saddles or minima gives a larger value, which is the one given.", "eV": {"r²SCAN+rVV10": -0.57, "HSE06-D3(BJ)": -0.57, "rev-vdW-DF2": -0.25, "RPBE": 1.07}, "agreement": "The slab's 3 methods with dispersion agree on the sign, and span 0.32 eV, or 56% of r²SCAN+rVV10's value. RPBE, without dispersion, has the opposite sign to r²SCAN+rVV10."}, {"quantity": "reverse barrier", "definition": "The energy of saddle 2 less that of the path's end. It's the largest such rise on the way back from the path's end. In rev-vdW-DF2 and RPBE, another of the path's saddles or minima gives a larger value, which is the one given.", "eV": {"r²SCAN+rVV10": 0.82, "HSE06-D3(BJ)": 0.89, "rev-vdW-DF2": 0.89, "RPBE": 1.09}, "agreement": "The slab's 3 methods with dispersion span 0.07 eV, or 9% of r²SCAN+rVV10's value.", "zero_point_term_to_add_eV": {"r²SCAN+rVV10": -0.13}}, {"quantity": "largest rise", "definition": "Each method's own largest rise from one state to a later one, between the reactants and the products, among the states that it calculated. In r²SCAN+rVV10 it's from intermediate 2 to saddle 2.", "eV": {"r²SCAN+rVV10": 0.78, "HSE06-D3(BJ)": 0.89, "rev-vdW-DF2": 0.72, "RPBE": 1.07}, "agreement": "The slab's 3 methods with dispersion span 0.17 eV, or 22% of r²SCAN+rVV10's value.", "zero_point_term_to_add_eV": {"r²SCAN+rVV10": -0.11}}, {"quantity": "adsorption energy", "definition": "The energy of the adsorbed complex less that of the reactants apart. It's negative where the gas binds. The value includes a change of the surface's own, in which In111–O131 parted. Places near the reacting sites were searched, and DFT also began from the lowest pose of a separate search over the whole face.", "eV": {"r²SCAN+rVV10": -1.19, "HSE06-D3(BJ)": -1.19, "rev-vdW-DF2": -0.69, "RPBE": 0.88}, "agreement": "The slab's 3 methods with dispersion agree on the sign, and span 0.50 eV, or 42% of r²SCAN+rVV10's value. RPBE, without dispersion, has the opposite sign to r²SCAN+rVV10."}, {"quantity": "reaction energy", "definition": "The energy of the products apart less that of the reactants apart. It's negative where the step releases energy. The surface after was relaxed from this path's end, and may not be in its lowest form.", "eV": {"r²SCAN+rVV10": -0.99, "HSE06-D3(BJ)": -1.05, "rev-vdW-DF2": -0.85, "RPBE": -0.29}, "agreement": "The slab's 3 methods with dispersion agree on the sign, and span 0.20 eV, or 20% of r²SCAN+rVV10's value. RPBE, without dispersion, has the same sign as r²SCAN+rVV10."}, {"quantity": "reaction energy to the lowest product found", "definition": "The same equation's energy, to the lowest product of a separate search over sites and conformers, which a learned potential proposed and DFT relaxed. No path to that product was calculated. This case's series take this value. Its route or site, before it relaxed: at an OH bonded to three In, with that group's own hydrogen.", "eV": {"r²SCAN+rVV10": -1.66, "HSE06-D3(BJ)": -1.71, "rev-vdW-DF2": -1.48, "RPBE": -1.08}, "agreement": "The slab's 3 methods with dispersion agree on the sign, and span 0.23 eV, or 14% of r²SCAN+rVV10's value. RPBE, without dispersion, has the same sign as r²SCAN+rVV10."}, {"quantity": "reaction energy before anything leaves", "definition": "The energy of the path's end less that of the reactants apart.", "eV": {"r²SCAN+rVV10": -1.39, "HSE06-D3(BJ)": -1.46, "rev-vdW-DF2": -1.14, "RPBE": -0.02}, "agreement": "The slab's 3 methods with dispersion agree on the sign, and span 0.32 eV, or 23% of r²SCAN+rVV10's value."}, {"quantity": "desorption energy of what leaves", "definition": "The energy of the products apart less that of the path's end. It includes the surface's relaxation afterwards, and no barrier to it was searched for.", "eV": {"r²SCAN+rVV10": 0.4, "HSE06-D3(BJ)": 0.4, "rev-vdW-DF2": 0.29, "RPBE": -0.27}, "agreement": "The slab's 3 methods with dispersion agree on the sign, and span 0.11 eV, or 28% of r²SCAN+rVV10's value. RPBE, without dispersion, has the opposite sign to r²SCAN+rVV10.", "zero_point_term_to_add_eV": {"r²SCAN+rVV10": -0.02}}], "rate_constants": {"about": "log₁₀ of rates in s⁻¹ over one saddle at one site, by harmonic transition-state theory. Each takes its method's energies, and r²SCAN+rVV10's quantum vibrations of the atoms that the zero-point terms cover, with those under 50 cm⁻¹ raised to that. The spread is that of the methods with dispersion. It isn't the whole error, since tunnelling, other paths, anharmonic motion and the other atoms' entropy are left out. None is given where a barrier is too low for the theory, or from a molecule that the method binds by under 3kT. They haven't been checked against measurements, and aren't rates of growth or etching.", "tables": [{"of": "From intermediate 2 over saddle 2.", "rates": [{"celsius": 100, "log10_per_second": {"r²SCAN+rVV10": 3.9, "HSE06-D3(BJ)": 2.5, "rev-vdW-DF2": 4.7, "RPBE": null}, "spread_in_decades": 2.2}, {"celsius": 200, "log10_per_second": {"r²SCAN+rVV10": 5.8, "HSE06-D3(BJ)": 4.7, "rev-vdW-DF2": 6.5, "RPBE": null}, "spread_in_decades": 1.8}, {"celsius": 300, "log10_per_second": {"r²SCAN+rVV10": 7.1, "HSE06-D3(BJ)": 6.2, "rev-vdW-DF2": 7.6, "RPBE": null}, "spread_in_decades": 1.4}, {"celsius": 400, "log10_per_second": {"r²SCAN+rVV10": 8.0, "HSE06-D3(BJ)": 7.2, "rev-vdW-DF2": 8.4, "RPBE": null}, "spread_in_decades": 1.2}]}, {"of": "Backwards from the path's end over saddle 2. The molecule can desorb instead, so this doesn't rank gases by how readily they react. In rev-vdW-DF2 and RPBE another saddle or minimum gives a larger rise, so there the step is probably slower.", "rates": [{"celsius": 100, "log10_per_second": {"r²SCAN+rVV10": 2.5, "HSE06-D3(BJ)": 1.6, "rev-vdW-DF2": 2.6, "RPBE": null}, "spread_in_decades": 1.0}, {"celsius": 200, "log10_per_second": {"r²SCAN+rVV10": 4.4, "HSE06-D3(BJ)": 3.7, "rev-vdW-DF2": 4.5, "RPBE": null}, "spread_in_decades": 0.8}, {"celsius": 300, "log10_per_second": {"r²SCAN+rVV10": 5.7, "HSE06-D3(BJ)": 5.2, "rev-vdW-DF2": 5.8, "RPBE": null}, "spread_in_decades": 0.6}, {"celsius": 400, "log10_per_second": {"r²SCAN+rVV10": 6.7, "HSE06-D3(BJ)": 6.2, "rev-vdW-DF2": 6.7, "RPBE": null}, "spread_in_decades": 0.5}]}]}, "notes": ["Where two minima follow each other on the path, the saddle between them wasn't located. They can differ in conformation or in bonding.", "HSE06-D3(BJ)'s exact exchange is on VASP's coarser grid (PRECFOCK = Fast). "], "states": {"about": "All of these are r²SCAN+rVV10's, unless a key names another method. An atom's number is its place in the cell, and a bonded neighbour is any atom within about 1.3 times the sum of the covalent radii, which at a saddle can be a mere contact. Energies count from the surface before the step, with any arriving gas far away. An imaginary wavenumber is from DFT's curvature along a direction that the optimiser's model gave, so its size is roughly a lower limit. Stiff vibrations are the harmonic ones above 1300 cm⁻¹, of the atoms around the reacting bonds alone. A slab's gap and edges are those of the whole thin slab at its k-points, surface states and underside included, so they aren't the material's own. Where a molecule has no bound empty level, its LUMO is a state of its box. The dipole is the whole cell's, and is positive where its positive end is on top. Bader's charges are from VASP's smooth valence density, in basins that critic2 found, and in tests lay up to 0.23 e from those of our DFT code (about 6% of Si's, and 10% of H's). ", "in_order": [{"state": "the surface before the step", "is": "a minimum", "lengths_Å": {"O132–H137": 0.96}, "stiff_vibrations_per_cm": [3809], "bonded_neighbours_Å": {"O126": "In106 2.13, In113 2.14, In117 2.17", "O132": "H137 0.96, In117 2.25, In110 2.30", "H137": "O132 0.96"}, "bader_charges_e": {"O126": -1.24, "O132": -1.32, "H137": 0.62}, "gap_eV": {"r²SCAN+rVV10": 1.73, "HSE06-D3(BJ)": 2.7}, "band_edges_from_the_vacuum_eV": {"r²SCAN+rVV10": {"highest_filled": -5.77, "lowest_empty": -4.04}, "HSE06-D3(BJ)": {"highest_filled": -6.47, "lowest_empty": -3.77}}, "dipole_e_Å": -0.02}, {"state": "the arriving gas", "is": "a molecule of ZnC₄H₁₀", "lengths_Å": {"Zn139–C148": 1.93}, "bonded_neighbours_Å": {"Zn139": "C141 1.93, C148 1.93", "C148": "H153 1.10, H152 1.10, C147 1.53, Zn139 1.93"}, "bader_charges_e": {"Zn139": 0.74, "C148": -0.28}, "homo_lumo_gap_eV": {"r²SCAN+rVV10": 5.14, "HSE06-D3(BJ)": 5.56}}, {"state": "the adsorbed complex", "is": "a minimum off the path, the lowest that was found with the gas whole, which may lie at another site", "energy_eV": -1.19, "lengths_Å": {"Zn139–C148": 2.03, "Zn139–O131": 2.02, "Zn139–In111": 2.93}, "bonded_neighbours_Å": {"In111": "O120 2.12, O93 2.16, O123 2.18, O86 2.19, O100 2.30, Zn139 2.93", "O131": "H136 0.97, Zn139 2.02, In116 2.16", "Zn139": "C141 2.00, C148 2.03, O131 2.02, In111 2.93, In102 3.06", "C148": "H153 1.09, H152 1.10, C147 1.53, Zn139 2.03"}, "bader_charges_e": {"In111": 1.86, "O131": -1.28, "Zn139": 0.88, "C148": -0.31, "sum over the atoms from the gas": 0.08}, "gap_eV": {"r²SCAN+rVV10": 1.41, "HSE06-D3(BJ)": 2.16}, "dipole_e_Å": -0.08, "other_bonds_since_the_reactants": "In102–Zn139, In111–Zn139 and O131–Zn139 formed, and In111–O131 parted"}, {"state": "the path's start", "is": "a minimum", "energy_eV": -0.91, "lengths_Å": {"H137–C148": 2.93, "Zn139–O132": 2.05, "O132–H137": 0.96, "Zn139–C148": 2.03, "Zn139–O126": 3.33}, "other_bonds_since_the_reactants": "In110–C148 and In113–Zn139 formed, and In110–O132 parted"}, {"state": "saddle 1", "is": "a saddle", "energy_eV": -0.59, "lengths_Å": {"H137–C148": 2.79, "Zn139–O132": 1.9, "O132–H137": 0.96, "Zn139–C148": 2.49, "Zn139–O126": 2.87}, "angles_deg": {"O132–H137–C148": 103, "Zn139–C148–H137": 54, "H137–O132–Zn139": 111, "C148–Zn139–O132": 90}, "bonded_neighbours_Å": {"O126": "In106 2.13, In113 2.14, In117 2.21", "O132": "H137 0.96, Zn139 1.90, In117 2.19", "H137": "O132 0.96", "Zn139": "O132 1.90, C141 1.94, In113 3.20", "C148": "H153 1.10, H152 1.11, C147 1.53, In110 2.33"}, "bader_charges_e": {"O126": -1.25, "O132": -1.29, "H137": 0.63, "Zn139": 0.94, "C148": -0.31}, "gap_eV": {"r²SCAN+rVV10": 1.23, "HSE06-D3(BJ)": 1.94}, "dipole_e_Å": -0.16, "other_bonds_since_the_reactants": "In110–C148 and In113–Zn139 formed, and In110–O132 parted"}, {"state": "intermediate 1", "is": "a minimum", "energy_eV": -1.34, "lengths_Å": {"H137–C148": 2.38, "Zn139–O132": 1.98, "O132–H137": 0.97, "Zn139–C148": 4.04, "Zn139–O126": 1.95}, "other_bonds_since_the_reactants": "In110–C148 formed, and In110–O132 parted"}, {"state": "intermediate 2", "is": "a minimum", "energy_eV": -1.35, "lengths_Å": {"H137–C148": 2.51, "Zn139–O132": 1.98, "O132–H137": 0.96, "Zn139–C148": 4.27, "Zn139–O126": 1.94}, "bonded_neighbours_Å": {"O126": "Zn139 1.94, In106 2.14, In113 2.19, In117 2.33", "O132": "H137 0.96, Zn139 1.98, In117 2.20", "H137": "O132 0.96", "Zn139": "C141 1.94, O126 1.94, O132 1.98", "C148": "H153 1.09, H152 1.10, C147 1.52, In110 2.22"}, "bader_charges_e": {"O126": -1.27, "O132": -1.3, "H137": 0.64, "Zn139": 0.97, "C148": -0.26}, "gap_eV": {"r²SCAN+rVV10": 1.0, "HSE06-D3(BJ)": 1.66}, "dipole_e_Å": -0.24, "other_bonds_since_the_reactants": "In110–C148 formed, and In110–O132 parted"}, {"state": "saddle 2", "is": "a saddle", "energy_eV": -0.57, "lengths_Å": {"H137–C148": 1.37, "Zn139–O132": 1.86, "O132–H137": 1.28, "Zn139–C148": 3.72, "Zn139–O126": 2.11}, "angles_deg": {"O132–H137–C148": 156, "Zn139–C148–H137": 33, "H137–O132–Zn139": 115, "C148–Zn139–O132": 40}, "imaginary_wavenumber_per_cm": 1302, "bonded_neighbours_Å": {"O126": "Zn139 2.11, In106 2.12, In113 2.15, In117 2.33", "O132": "Zn139 1.86, In117 2.08", "H137": "C148 1.37", "Zn139": "O132 1.86, O126 2.11, C141 1.94", "C148": "H152 1.10, H153 1.10, H137 1.37, C147 1.53, In110 2.51"}, "bader_charges_e": {"O126": -1.27, "O132": -1.22, "H137": 0.41, "Zn139": 0.95, "C148": -0.35}, "gap_eV": {"r²SCAN+rVV10": 1.01, "HSE06-D3(BJ)": 1.71}, "dipole_e_Å": -0.45, "other_bonds_since_the_reactants": "In110–C148 formed, and In110–O132 parted"}, {"state": "the path's end", "is": "a minimum", "energy_eV": -1.39, "lengths_Å": {"H137–C148": 1.1, "Zn139–O132": 1.83, "O132–H137": 2.52, "Zn139–C148": 3.96, "Zn139–O126": 2.18}, "bonded_neighbours_Å": {"O126": "In113 2.12, In106 2.12, In117 2.31, Zn139 2.18", "O132": "Zn139 1.83, In117 2.04", "H137": "C148 1.10", "Zn139": "O132 1.83, O126 2.18, C141 1.94", "C148": "H152 1.09, H153 1.10, H137 1.10, C147 1.52"}, "bader_charges_e": {"O126": -1.27, "O132": -1.22, "H137": -0.04, "Zn139": 0.95, "C148": 0.04}, "gap_eV": {"r²SCAN+rVV10": 1.19, "HSE06-D3(BJ)": 1.94}, "dipole_e_Å": -0.58, "other_bonds_since_the_reactants": "In110–O132 parted"}, {"state": "the surface after the step", "is": "a minimum", "lengths_Å": {"Zn139–O132": 1.82, "Zn139–O126": 2.21}, "stiff_vibrations_per_cm": [1438, 2996, 3035], "bonded_neighbours_Å": {"O126": "In113 2.11, In106 2.12, In117 2.30, Zn139 2.21", "O132": "Zn139 1.82, In117 2.04", "Zn139": "O132 1.82, O126 2.21, C141 1.94"}, "bader_charges_e": {"O126": -1.27, "O132": -1.22, "Zn139": 0.94}, "gap_eV": {"r²SCAN+rVV10": 1.16, "HSE06-D3(BJ)": 1.9}, "band_edges_from_the_vacuum_eV": {"r²SCAN+rVV10": {"highest_filled": -5.85, "lowest_empty": -4.68}, "HSE06-D3(BJ)": {"highest_filled": -6.36, "lowest_empty": -4.46}}, "dipole_e_Å": -0.69, "other_bonds_since_the_reactants": "In110–O132 parted"}, {"state": "the leaving gas", "is": "a molecule of C₂H₆", "lengths_Å": {"H137–C148": 1.09}, "bonded_neighbours_Å": {"H137": "C148 1.09", "C148": "H137 1.09, H153 1.09, H152 1.09, C147 1.52"}, "bader_charges_e": {"H137": -0.03, "C148": 0.11}, "homo_lumo_gap_eV": {"r²SCAN+rVV10": 8.33, "HSE06-D3(BJ)": 8.75}}]}, "structures": {"about": "Positions in Å of the reacting groups and the atoms that hold them, with the vacuum along +z. The slab is periodic in its plane, so two bonded atoms may be printed a cell apart. The minima and saddles are r²SCAN+rVV10's.", "the path's start": "In106 3.50 -0.13 14.09; In110 3.62 6.19 14.38; In113 5.26 3.16 14.57; In117 1.85 2.78 14.45; O126 3.71 1.76 14.90; O132 1.84 3.62 16.42; H137 1.15 4.29 16.52; Zn139 3.67 4.49 16.80; C140 4.36 1.94 18.10; C141 4.98 3.23 17.57; H142 5.06 1.38 18.74; H143 3.46 2.13 18.70; H144 4.07 1.29 17.28; H145 5.89 2.99 17.01; H146 5.36 3.85 18.39; C147 4.23 7.23 17.66; C148 3.09 6.42 17.05; H149 4.96 7.53 16.90; H150 3.86 8.15 18.13; H151 4.76 6.66 18.42; H152 2.41 6.07 17.84; H153 2.44 7.05 16.44", "saddle 1": "In106 3.50 -0.11 14.13; In110 3.58 6.13 14.56; In113 5.27 3.13 14.50; In117 1.83 2.78 14.39; O126 3.69 1.80 15.06; O132 1.69 3.59 16.42; H137 1.20 4.41 16.42; Zn139 3.47 3.85 17.05; C140 5.89 2.35 17.94; C141 4.78 3.30 18.37; H142 6.47 2.00 18.81; H143 5.50 1.46 17.43; H144 6.59 2.82 17.25; H145 5.20 4.21 18.81; H146 4.16 2.84 19.15; C147 4.45 6.89 17.49; C148 3.19 6.32 16.84; H149 4.85 7.71 16.89; H150 4.25 7.28 18.50; H151 5.24 6.14 17.57; H152 2.66 5.67 17.57; H153 2.45 7.12 16.69", "saddle 2": "In106 3.51 -0.13 14.11; In110 3.56 6.11 14.43; In113 5.28 3.18 14.48; In117 1.82 2.84 14.44; O126 3.79 1.75 15.06; O132 2.14 3.55 16.37; H137 2.53 4.76 16.33; Zn139 3.37 2.33 17.05; C140 5.62 0.70 17.95; C141 4.36 1.42 18.45; H142 6.16 0.21 18.78; H143 5.38 -0.06 17.21; H144 6.32 1.39 17.47; H145 4.62 2.17 19.21; H146 3.69 0.72 18.95; C147 3.85 5.61 17.92; C148 2.84 6.00 16.84; H149 4.84 5.46 17.50; H150 3.93 6.38 18.70; H151 3.55 4.68 18.42; H152 1.82 6.10 17.24; H153 3.08 7.02 16.51", "the path's end": "In106 3.51 -0.11 14.11; In110 3.67 6.20 14.26; In113 5.31 3.21 14.49; In117 1.88 2.85 14.41; O126 3.83 1.78 15.02; O132 1.65 2.88 16.44; H137 2.53 5.24 16.41; Zn139 3.09 1.95 17.07; C140 5.60 0.65 17.89; C141 4.22 1.09 18.39; H142 6.20 0.22 18.70; H143 5.51 -0.10 17.10; H144 6.17 1.48 17.47; H145 4.32 1.80 19.22; H146 3.67 0.24 18.82; C147 3.85 5.12 18.11; C148 2.92 5.91 17.19; H149 4.72 4.74 17.57; H150 4.22 5.75 18.93; H151 3.32 4.27 18.56; H152 2.04 6.28 17.72; H153 3.43 6.78 16.77"}, "notes_on_the_results": {"doubts": ["The barrier counts from a well 0.16 eV below the whole adsorbed gas, in which a ligand has passed to the surface (In110–C148 formed). It isn't that of a direct exchange."]}, "run_times": ["search for the step's paths with the learned potential PET-MAD and D3(BJ) (153 atoms): 8,919 s on 16 vCPUs (AMD EPYC).", "first guesses at the step's saddles with the learned potential PET-MAD and D3(BJ) (153 atoms): 708 s on 16 vCPUs (AMD EPYC).", "searches for saddles and their ends with a learned potential, and not DFT, 3 runs (153 atoms): 35 to 349 s each on one shared H100.", "turning groups about their bonds, with no energies: 4 s on 4 vCPUs (AMD EPYC).", "relaxations with a learned potential, and not DFT, 2 runs (145 to 153 atoms): 44 to 49 s each on one shared H100.", "checks of the proposed structures with the learned potential PET-MAD and D3(BJ), 2 runs (153 atoms): 68 to 879 s each on 8 vCPUs (AMD EPYC).", "r²SCAN+rVV10 relaxation in VASP, with the learned potential PET-MAD choosing the steps, 11 runs (138 to 153 atoms): 774 to 5,523 s each on 32 vCPUs (AMD EPYC, Intel Xeon).", "r²SCAN+rVV10 single point in VASP, after a rough start in RPBE, 17 runs (138 to 153 atoms): 650 to 1,967 s each on 32 vCPUs (AMD EPYC, Intel Xeon).", "r²SCAN+rVV10 relaxation of a molecule in VASP, with the learned potential PET-MAD choosing the steps, 5 runs (8 to 15 atoms): 101 to 7,446 s each on 8 vCPUs (AMD EPYC).", "r²SCAN+rVV10 single point of a molecule in VASP, after a rough start in RPBE, 3 runs (8 to 15 atoms): 150 to 295 s each on 8 vCPUs (AMD EPYC).", "r²SCAN+rVV10 search for saddles and their ends in VASP, with the learned potential PET-MAD choosing the steps, 3 runs (153 atoms): 16,102 to 78,964 s each on 32 vCPUs (AMD EPYC).", "search for the lowest product with the learned potential PET-MAD and D3(BJ) (153 atoms): 797 s on 16 vCPUs (AMD EPYC).", "relaxations with the learned potential PET-MAD and D3(BJ) (145 atoms): 212 s on 16 vCPUs (AMD EPYC).", "rev-vdW-DF2 single point in VASP, after a rough start in RPBE, 8 runs (138 to 153 atoms): 769 to 1,114 s each on 16 vCPUs (AMD EPYC, Intel Xeon).", "RPBE single point in VASP, after a rough start in RPBE, 8 runs (138 to 153 atoms): 584 to 931 s each on 16 vCPUs (AMD EPYC, Intel Xeon).", "HSE06-D3(BJ) single point in VASP, after a rough start in RPBE, 8 runs (138 to 153 atoms): 1,926 to 3,575 s each on 32 vCPUs (AMD EPYC, Intel Xeon).", "rev-vdW-DF2 single point of a molecule in VASP, after a rough start in RPBE, 2 runs (8 to 15 atoms): 37 to 184 s each on 8 vCPUs (AMD EPYC, Intel Xeon).", "RPBE single point of a molecule in VASP, after a rough start in RPBE, 2 runs (8 to 15 atoms): 21 to 129 s each on 8 vCPUs (AMD EPYC, Intel Xeon).", "HSE06-D3(BJ) single point of a molecule in VASP, after a rough start in RPBE, 2 runs (8 to 15 atoms): 25 to 168 s each on 8 vCPUs (AMD EPYC).", "r²SCAN+rVV10 force constants by finite differences in VASP, 7 runs (138 to 153 atoms): 12,236 to 27,462 s each on 32 vCPUs (AMD EPYC, Intel Xeon).", "r²SCAN+rVV10 force constants by finite differences in VASP, 2 runs (8 to 15 atoms): 1,157 to 8,882 s each on 8 vCPUs (AMD EPYC, Intel Xeon)."]}